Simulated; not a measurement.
{"formula": "Ti4Ru3Cu", "space_group": "Pmmm", "property": "optical response and colour of a metal", "method": {"name": "r²SCAN", "program": "dft", "known_error": "In our tests on 21 metals, its reflectance near 633 nm missed the measured one by 4 percentage points in the median, but by 19 to 28 in copper, TiN and AuAl₂, and in an earlier test by 38 in VN."}, "notes": ["The spectrum is that of independent particles, without local fields or spin–orbit coupling. The free electrons' damping isn't calculated, but taken as 0.1 eV. The transitions between bands are smeared by 0.1 eV, and their lifetimes, which would smooth peaks and dips, are left out.", "A reflectance is a flat surface's at normal incidence, and the colour is that of its mirror reflection in daylight. They and ε are means over polarisations. The film is free-standing and has that mean ε, and the sunlight is AM1.5G. The sphere is far smaller than the wavelength, and a value for a range is a mean over photon energy. The dip is the lowest clear local minimum from 390 to 750 nm, and its place is only rough.", "The lowest plasmon is taken as the first energy at which ε₁ rises through zero with an ε₂ under 2, or under 5 if that zero is sharp. The strongest peak of energy loss can lie far higher. Over 8 eV ε₁ often grazes zero, so the plasmon can be many eV wide, and another zero could have counted. Its energy hasn't been tested against measurement."], "values": {"unscreened_plasma_energy_of_free_electrons_eV": 3.98, "least_unscreened_plasma_energy_over_polarisations_eV": 3.33, "polarisation_of_plasmon_and_onset": "along a", "lowest_plasmon_eV": 12.65, "interband_onset_eV": null, "reflectance_percent": {"450 nm": 57, "550 nm": 54, "633 nm": 52, "650 nm": 52}, "permittivity_at_633_nm": {"ε1": 13, "ε2": 24}, "dip_in_reflectance": {"wavelength_nm": 660, "reflectance_percent": 52}, "interband_ε2": {"0.5 eV": 37, "0.75 eV": 29, "1 eV": 26, "1.25 eV": 29, "1.5 eV": 30, "2 eV": 24, "3 eV": 28, "5 eV": 14}, "colour_CIELAB": {"L*": 78, "a*": 0, "b*": -3, "C*": 3}, "sunlight_absorbed_by_an_opaque_piece_percent": 44, "daylight_through_a_10_nm_film_percent": 16, "width_of_hyperbolic_range_eV": 0.0, "absorption_of_a_small_sphere_in_water_um2_per_um3": {"400 to 700 nm": 8.0, "700 to 1350 nm": 3.9}, "mean_interband_ε2_from_800_to_2500_nm": 29}, "structure": {"cell": {"a": 3.07, "b": 4.323, "c": 8.663}, "sites": [["Ti", "1a", 0, 0, 0], ["Ti", "1c", 0, 0, 0.5], ["Ti", "2r", 0, 0.5, 0.2495], ["Ru", "1f", 0.5, 0.5, 0], ["Ru", "2s", 0.5, 0, 0.2515], ["Cu", "1h", 0.5, 0.5, 0.5]], "relaxed_in": "r²SCAN", "starting_structure": "a calculated one from the Alexandria database"}, "ground_state": {"method": "r²SCAN", "program": "dft", "energy_above_hull_meV_per_atom": 43, "magnetic_order": "none"}, "notes_on_the_results": {"notes": ["The free electrons' plasma energy is 3.98 eV (4.4 along a, 4.1 along b and 3.3 along c). The plasmon is given for light polarised along a, where the crystal conducts best. That polarisation's ε₁ first rises through zero at 0.83 eV, but with an ε₂ of 21 that is too damped to count as a plasmon. The lowest zero that is sharp, or has little loss, is the plasmon at 12.65 eV.", "Up to 8 eV, the mean ε₂ of the transitions between bands has a local peak of 29 at 2.8 eV. For light polarised along a, the ε₂ of the transitions between bands is already over 1 at 0.3 eV, the lowest energy that is looked at, so no onset is given. A clear window, in which it stays under 1 just above the plasmon, is looked for only where the plasmon lies under 5 eV.", "At 633 nm, depending on the polarisation, it reflects 54% along a, 50% along b and 53% along c, a contrast of 4 points.", "The absorption of a small sphere of it in water has no strong, clear peak between 0.5 and 5 eV, but rises to 35 μm² per μm³ by 5 eV. The sphere's plasmon needs ε₁ near −3.5 and a small ε₂.", "From 2.98 eV to 3.77 eV, ε₁ is negative for one polarisation and positive for another, and that is the widest of several such stretches. But to count as hyperbolic it has to be larger in size than ε₂ in both, and no such range is 0.05 eV wide. Within that stretch it comes nearest at 3.08 eV, where ε is 0.64 + 27i along a, −1.2 + 26i along b and 3.9 + 26i along c."]}, "run_times": {"this_property": ["r²SCAN single point with independent-particle optics (8 atoms, 512 k-points, 130 bands, k·p interpolation between the k-points): 3.0 min on 4 vCPUs (Intel Xeon)."]}}